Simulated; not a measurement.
{"formula": "K4PaPu3S8", "space_group": "R-3m", "property": "magnetic ground state among collinear orders", "method": {"name": "r²SCAN+rVV10", "program": "dft", "known_error": "On compounds of Ce, Yb and the actinides in our tests, it told rightly whether a magnet has a net moment or is an antiferromagnet in 29 of 41, and gave moments to 30 of 43 that have no magnetic order."}, "notes": ["The moments are spins alone, and a site's is that within a sphere whose radius is about 0.4 of its atom's shortest bond.", "A label such as S1 counts that element's sites, in the structure's order.", "The values with spin–orbit coupling rest on a further run, with no atom moved and the spins started along c. All the others leave it out. A small change in an actinide's spin doesn't show that the coupling matters little.", "The polarisation is averaged over about 0.1 eV.", "Few compounds of Pa have been made, so a missing competing phase is likelier than usual.", "A partly filled 5f shell has several states in r²SCAN, and a calculation can end in one that is up to 0.1 eV per atom above the lowest, with another gap and another ranking of the magnetic orders.", "The moments on protactinium and plutonium are the spins alone, without the orbital moment, which opposes the spin and is usually as large or larger. The real moments on protactinium and plutonium, and their order, may be quite different, or they may vanish. With five 5f electrons plutonium's real moment is about 1 μB at most, and with six it is zero, so a larger spin here doesn't mean a larger real moment.", "r²SCAN+rVV10 can give a metal moments that are too large, or that the real one lacks, and can choose the wrong order."], "caution": "Some of these results are doubtful; see the notes after them.", "structure": {"cell": {"a": 8.28, "c": 21.713}, "sites": [["K", "3a", 0, 0, 0], ["K", "9e", 0.5, 0, 0], ["Pa", "3b", 0, 0, 0.5], ["Pu", "9d", 0.5, 0, 0.5], ["S", "6c", 0, 0, 0.2361], ["S", "18h", 0.1623, 0.8377, 0.5688]], "relaxed_in": "r²SCAN+rVV10", "starting_structure": "a calculated one from the Alexandria database"}, "values": {"magnetic_order": "ferromagnetic", "kind_of_order_is_decided_in_this_method": false, "net_moment_μB_per_formula_unit": 17.0, "magnetisation_T": 0.46, "site_moments_μB": {"Pa": 1.02, "Pu": 4.92, "S1": -0.06, "S2": -0.05}, "spin_polarisation_at_fermi_level_percent": 100, "whole_band_gap_of_the_insulating_spin_eV": 3.28, "with_spin_orbit": {"sizes_of_spin_moments_μB": {"Pa": 0.93, "Pu": 4.72}, "net_spin_moment_μB_per_formula_unit": 16.46}, "without_it_on_the_same_k_points": {"sizes_of_spin_moments_μB": {"Pa": 1.02, "Pu": 4.92}, "net_spin_moment_μB_per_formula_unit": 17.0}, "list_of_orders": [{"order": "parallel spins", "energy_meV_per_magnetic_atom": 0}, {"order": "spins opposed in none of the Pa–Pu pairs at 4.14 Å and half at 7.62 Å", "energy_meV_per_magnetic_atom": 0.3}, {"order": "spins opposed in none of the Pa–Pu pairs at 4.14 Å and all at 7.62 Å", "energy_meV_per_magnetic_atom": 0.6}, {"order": "spins opposed in 1/3 of the Pa–Pu pairs at 4.14 Å and 1/3 at 7.62 Å", "energy_meV_per_magnetic_atom": 19.1}, {"order": "Pa opposed to Pu (spins opposed in all of the Pa–Pu pairs at 4.14 Å and all at 7.62 Å)", "energy_meV_per_magnetic_atom": 19.8}]}, "ground_state": {"method": "r²SCAN+rVV10", "program": "dft", "energy_above_hull_meV_per_atom": 2}, "notes_on_the_results": {"notes": ["By their coarse meshes of k-points, the list's energies can be several meV off.", "The magnetic order is undecided, since the lowest states are too close to rank with confidence. One of them has opposed spins and no net moment, and the values are for another.", "This is the lowest state found from 14 collinear starts. The list's distances and energies, per Pa or Pu atom, are from rougher runs with fewer k-points, on the structure relaxed from parallel spins. With the full k-points, and relaxed only where that promised a gain, the best other state of short period (spins opposed in none of the pairs at 4.14 Å and all at 7.62 Å) lies 0.6 meV per Pa or Pu atom higher. An order that turns over less often, as with two layers up and two down, or unevenly, as with one spin in four, lies closer to parallel spins, at +0.3 meV per Pa or Pu atom with the full k-points, but isn't counted as the best other state. The list leaves out further states, from +20 up.", "The ground state's Fermi level lies less than 0.1 eV above a gap of about 0.3 eV, with 1 electron between them for every 16 atoms. It is a half-metal, with its gap in the minority spin. r²SCAN puts the filled 5f levels of protactinium and plutonium too high and the empty ones too low, which can close a gap, and then makes its magnetic order and spin polarisation unreliable."]}}